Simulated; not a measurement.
{"material": "amorphous Sm₀.₆Ta₀.₄O₁.₉ on InP", "family": "amorphous insulators on silicon, germanium and other cubic channels", "design": {"channel": "InP", "host": "Sm", "guest": "Ta", "share": 0.4, "nitrogen": 0}, "what": "one cell of amorphous Sm₀.₆Ta₀.₄O₁.₉", "formula": "Sm19Ta13O61", "method": "Quenched from the melt with the learned potential PET-MAD, which also gave the vibrations, and relaxed with its cell in r²SCAN (our DFT code). The gap with vibrations is from one snapshot, so its difference from the gap at rest is noisy. A gap is at Γ. It passes over one filled level for every 20 anions, and up to as many empty ones that are spread over fewer than ten atoms. The optical permittivity is from r²SCAN in VASP.", "check_against_measurements": {"summary": "This method failed its check, against internal photoemission from one group on 12 channels and photoemission from seven groups on silicon. Between channels, a change in the insulator's conduction edge over the channel's valence edge was 0.68 eV off (root mean square), where 0.5 was allowed and predicting no change gives 0.70. A change of insulator was 0.69 eV off for electrons, against 0.64, and 0.87 for holes, against 0.92. Without silica, both were about twice as far off as predicting no change. Against internal photoemission, the conduction edges of insulators other than silica lay 0.5 eV too low on silicon, on average, and 0.5 eV too high on germanium. Barriers for holes were 0.7 eV too high on average, and Al₂O₃'s and HfO₂'s on silicon 0.9 to 2.3 eV too high. Nine of the alloy channels weren't compared, SiGe among them. The channel's gap, which the barrier for electrons subtracts, is unchecked, as are the density, the permittivity and the bonds.", "properties": {}}, "known_limit": "Where our DFT code holds a lanthanide's 4f shell in the core, it uses pslibrary's PAW files with an added f projector. That projector was set by agreement with VASP, so a repeat in VASP isn't wholly independent.", "caveats": ["The learned potential treated Sm as Y. DFT has Sm with its 4f shell in the core, so the edges leave out any 4f levels.", "By our own rule, a cell is partly crystallised if its cations' strongest Bragg peak is over half a perfect crystal's. Glassy ones have 0.15 to 0.4 of it, and some lie between.", "The hybrid's gaps of these glasses can miss those of real films by about 2 eV either way. Silica's is 9.9 eV against a measured 8.9 (Afanas'ev and Stesmans, 2000)."], "quench_ps": 13.8, "partly_crystallised": false, "density_g_cm3": 7.687, "optical_permittivity_zz": 4.073, "gap_ev": {"r2scan": 4.233, "hse06": 5.294, "dielectric_dependent_pbe0": 6.019, "dielectric_dependent_pbe0_with_vibrations": 5.616}, "cations": {"Sm": {"anions_around": 7.263, "median_bond_angstrom": 2.4}, "Ta": {"anions_around": 5.615, "median_bond_angstrom": 1.969}}, "largest_force_left_ev_angstrom": 0.082, "structure_from_learned_potential": {"lattice_angstrom": [[11.035, 0.0, 0.0], [0.0, 11.035, 0.0], [0.0, 0.0, 11.035]], "sites_fractional": [["Ta", 0.1419, 0.2968, 0.9169], ["Sm", 0.1738, 0.0917, 0.3882], ["O", 0.1741, 0.297, 0.4273], ["Sm", 0.7483, 0.3008, 0.9754], ["O", 0.5802, 0.5085, 0.2826], ["O", 0.4006, 0.1218, 0.6542], ["O", 0.6348, 0.4351, 0.533], ["Sm", 0.9786, 0.5641, 0.8297], ["O", 0.1819, 0.8993, 0.9199], ["Ta", 0.6281, 0.5449, 0.1104], ["O", 0.197, 0.9333, 0.6857], ["O", 0.8214, 0.4244, 0.8338], ["Sm", 0.9016, 0.3805, 0.2596], ["O", 0.1371, 0.2219, 0.7659], ["O", 0.8148, 0.0064, 0.3076], ["O", 0.3441, 0.751, 0.7585], ["O", 0.6155, 0.3406, 0.761], ["O", 0.003, 0.7722, 0.745], ["O", 0.6641, 0.629, 0.9688], ["O", 0.3818, 0.3714, 0.7023], ["Sm", 0.2907, 0.0659, 0.8118], ["O", 0.6845, 0.6734, 0.4652], ["Ta", 0.029, 0.665, 0.1393], ["O", 0.4634, 0.649, 0.1014], ["Ta", 0.5554, 0.567, 0.445], ["O", 0.1732, 0.6972, 0.602], ["Ta", 0.1748, 0.7929, 0.7885], ["O", 0.5822, 0.8855, 0.0433], ["O", 0.954, 0.7191, 0.4765], ["O", 0.7695, 0.449, 0.1249], ["Sm", 0.0322, 0.2899, 0.5827], ["Ta", 0.2675, 0.4198, 0.3586], ["Ta", 0.9157, 0.0816, 0.1931], ["Ta", 0.0413, 0.5831, 0.5267], ["O", 0.8354, 0.3027, 0.6042], ["O", 0.0404, 0.5084, 0.1947], ["Sm", 0.0359, 0.895, 0.5627], ["O", 0.9752, 0.4524, 0.442], ["O", 0.4385, 0.2122, 0.901], ["Sm", 0.22, 0.9417, 0.1089], ["Sm", 0.7789, 0.8081, 0.014], ["Ta", 0.5409, 0.0416, 0.9797], ["O", 0.3845, 0.8961, 0.2114], ["O", 0.6849, 0.7058, 0.1866], ["O", 0.8296, 0.9145, 0.5345], ["Sm", 0.3007, 0.5696, 0.0288], ["O", 0.4313, 0.6117, 0.5602], ["O", 0.2985, 0.4226, 0.1903], ["O", 0.6488, 0.0938, 0.6314], ["O", 0.879, 0.231, 0.1093], ["O", 0.6614, 0.5916, 0.7155], ["Ta", 0.5226, 0.9885, 0.6451], ["Ta", 0.5113, 0.7856, 0.2122], ["O", 0.1825, 0.9003, 0.428], ["O", 0.1007, 0.4741, 0.6635], ["O", 0.329, 0.1511, 0.2765], ["O", 0.0269, 0.0966, 0.536], ["O", 0.1926, 0.5608, 0.4159], ["O", 0.0804, 0.037, 0.2214], ["Sm", 0.8004, 0.1145, 0.4851], ["Ta", 0.751, 0.4477, 0.6778], ["Sm", 0.3655, 0.2363, 0.1027], ["Sm", 0.5194, 0.2698, 0.5689], ["O", 0.9399, 0.6722, 0.9959], ["O", 0.2869, 0.3828, 0.9452], ["O", 0.4498, 0.699, 0.3495], ["O", 0.359, 0.0396, 0.0116], ["O", 0.6785, 0.121, 0.9261], ["O", 0.1685, 0.1763, 0.0269], ["O", 0.5541, 0.4001, 0.0172], ["O", 0.4426, 0.9594, 0.4907], ["O", 0.9247, 0.2085, 0.3407], ["Sm", 0.2977, 0.554, 0.6971], ["Sm", 0.5473, 0.725, 0.8236], ["Sm", 0.5068, 0.061, 0.3151], ["O", 0.1731, 0.623, 0.8678], ["O", 0.4135, 0.4025, 0.4353], ["O", 0.6149, 0.1825, 0.4177], ["O", 0.4801, 0.9672, 0.82], ["O", 0.7355, 0.813, 0.83], ["O", 0.0208, 0.4045, 0.9483], ["O", 0.187, 0.7248, 0.1167], ["Sm", 0.7888, 0.8104, 0.3552], ["Sm", 0.7766, 0.7557, 0.6502], ["O", 0.937, 0.7663, 0.2304], ["Sm", 0.3331, 0.7898, 0.497], ["O", 0.541, 0.1378, 0.1278], ["Ta", 0.4713, 0.3732, 0.8478], ["O", 0.8805, 0.9729, 0.0706], ["O", 0.6088, 0.8894, 0.3062], ["O", 0.8849, 0.5644, 0.644], ["O", 0.5782, 0.8252, 0.6466], ["O", 0.4279, 0.5472, 0.8631]]}, "structure_after_r2scan": {"lattice_angstrom": [[10.952, -0.01, 0.422], [-0.01, 11.021, 0.222], [0.422, 0.222, 11.09]], "sites_fractional": [["Ta", 0.1039, 0.3125, 0.0072], ["Sm", 0.1424, 0.1413, 0.3544], ["O", 0.1816, 0.3065, 0.4695], ["Sm", 0.7543, 0.2686, 0.9611], ["O", 0.6341, 0.5039, 0.29], ["O", 0.3909, 0.1148, 0.6492], ["O", 0.6609, 0.4486, 0.5309], ["Sm", 0.9692, 0.5644, 0.835], ["O", 0.1652, 0.8879, 0.9328], ["Ta", 0.6497, 0.4992, 0.1024], ["O", 0.1783, 0.9525, 0.6966], ["O", 0.8706, 0.3718, 0.794], ["Sm", 0.8018, 0.3893, 0.3508], ["O", 0.1161, 0.235, 0.8562], ["O", 0.79, 0.0273, 0.3037], ["O", 0.339, 0.7657, 0.7568], ["O", 0.6181, 0.3389, 0.77], ["O", 0.0007, 0.7699, 0.7382], ["O", 0.7612, 0.4988, 0.9715], ["O", 0.3832, 0.3686, 0.7063], ["Sm", 0.2645, 0.0807, 0.827], ["O", 0.6963, 0.6839, 0.4637], ["Ta", 0.9944, 0.646, 0.1299], ["O", 0.4856, 0.6299, 0.067], ["Ta", 0.5692, 0.5769, 0.4413], ["O", 0.1856, 0.7197, 0.5773], ["Ta", 0.1679, 0.8005, 0.7916], ["O", 0.5592, 0.871, 0.0159], ["O", 0.9811, 0.7171, 0.4504], ["O", 0.7243, 0.3467, 0.1532], ["Sm", 0.0236, 0.2981, 0.6247], ["Ta", 0.3036, 0.3945, 0.3723], ["Ta", 0.9009, 0.114, 0.1832], ["Ta", 0.0601, 0.578, 0.5114], ["O", 0.8224, 0.2996, 0.5801], ["O", 0.9005, 0.5532, 0.2411], ["Sm", 0.0561, 0.8962, 0.5479], ["O", 0.9842, 0.4456, 0.4546], ["O", 0.4371, 0.2011, 0.8995], ["Sm", 0.1949, 0.9003, 0.1377], ["Sm", 0.7882, 0.8452, 0.0167], ["Ta", 0.515, 0.039, 0.9648], ["O", 0.3769, 0.8482, 0.2112], ["O", 0.6917, 0.6774, 0.1261], ["O", 0.8479, 0.9087, 0.521], ["Sm", 0.2903, 0.5607, 0.0322], ["O", 0.4449, 0.6433, 0.5461], ["O", 0.3173, 0.4385, 0.2057], ["O", 0.6316, 0.0761, 0.6096], ["O", 0.9416, 0.2517, 0.0572], ["O", 0.663, 0.5793, 0.7356], ["Ta", 0.5006, 0.9731, 0.6375], ["Ta", 0.5265, 0.7639, 0.1716], ["O", 0.1848, 0.9366, 0.3767], ["O", 0.1054, 0.4895, 0.6619], ["O", 0.3516, 0.2217, 0.3212], ["O", 0.0206, 0.1104, 0.5318], ["O", 0.2167, 0.5481, 0.4178], ["O", 0.0438, 0.0327, 0.1971], ["Sm", 0.8148, 0.111, 0.4912], ["Ta", 0.7539, 0.4447, 0.6813], ["Sm", 0.3768, 0.2489, 0.1155], ["Sm", 0.5317, 0.2663, 0.5757], ["O", 0.9295, 0.6895, 0.9845], ["O", 0.2844, 0.3695, 0.9625], ["O", 0.4796, 0.6719, 0.3195], ["O", 0.3263, 0.0433, 0.0321], ["O", 0.6582, 0.0994, 0.8929], ["O", 0.1653, 0.2378, 0.1423], ["O", 0.5351, 0.3903, 0.0183], ["O", 0.4612, 0.9421, 0.4737], ["O", 0.9266, 0.2225, 0.3157], ["Sm", 0.3017, 0.5677, 0.6843], ["Sm", 0.534, 0.7337, 0.8436], ["Sm", 0.5685, 0.0591, 0.3101], ["O", 0.168, 0.6278, 0.8553], ["O", 0.4424, 0.421, 0.4537], ["O", 0.6478, 0.2156, 0.4032], ["O", 0.4551, 0.9624, 0.8201], ["O", 0.7356, 0.788, 0.8456], ["O", 0.0628, 0.4801, 0.0289], ["O", 0.1639, 0.6872, 0.1404], ["Sm", 0.8168, 0.8115, 0.345], ["Sm", 0.7845, 0.7518, 0.6546], ["O", 0.9457, 0.8038, 0.177], ["Sm", 0.3332, 0.7863, 0.4261], ["O", 0.539, 0.114, 0.1196], ["Ta", 0.4575, 0.3728, 0.8516], ["O", 0.8182, 0.0519, 0.0566], ["O", 0.6381, 0.8682, 0.2441], ["O", 0.8843, 0.5641, 0.6386], ["O", 0.5867, 0.8265, 0.6615], ["O", 0.4229, 0.5456, 0.8539]]}, "run_times": ["r²SCAN and HSE06 on the channel's crystal in our DFT code (8 atoms): 28 s on 16 vCPUs (AMD EPYC).", "melt, quench and vibrations of the glass with PET-MAD, 6 runs (93 atoms): 1,386 to 1,501 s each on 4 vCPUs (AMD EPYC).", "r²SCAN relaxation of the glass in our DFT code, 6 runs (93 atoms): 155 to 933 s each on 16 vCPUs (AMD EPYC, Intel Xeon).", "levels of the glass in our DFT code, once with HSE06 and twice with dielectric-dependent PBE0, 6 runs (93 atoms): 198 to 243 s each on 16 vCPUs (AMD EPYC).", "melt and quench of the insulator on the channel with PET-MAD, 10 runs (233 atoms): 555 to 1,414 s each on 16 vCPUs (AMD EPYC, Intel Xeon).", "r²SCAN relaxation of the stack in our DFT code, 10 runs (233 atoms): 257 to 367 s each on 16 vCPUs (AMD EPYC)."]}